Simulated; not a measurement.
{"formula": "BiI3", "space_group": "R-3", "property": "point defect", "of": {"defect": "I vacancy"}, "method": {"name": "r²SCAN+rVV10 supercell at one k-point, searched from several starting structures in PBEsol, corrected for its size, and set against HSE06's band edges", "program": "VASP 6.6.1, with our DFT code for the band edges and the permittivity, and pydefect 0.10.1 for the correction", "known_error": "Seven anion vacancies' levels were 0.6 eV from measured ones on average; formation energies were 0.5 eV off for Schottky and Frenkel pairs, nearly all in halides, and a like calculation of neutral oxygen vacancies was 0.8 eV off."}, "notes": ["Charges from +1 to −3 were calculated, in a supercell of 48 atoms whose images lie 13.5 Å apart. There, at one mean-value k-point, away from Γ, VASP relaxed 14 defect structures with PBEsol, and then, with r²SCAN+rVV10, the best at each charge that the defect held. A relaxation stops, often at its first step in the second functional, once it is predicted to gain under 4 meV more in the first or 8 meV in the second, and that gain is counted. One that runs out of steps may have up to 50 meV left. The size correction (after Kumagai and Oba) uses a static permittivity of 6.1 to 16.1 by axis.", "Only the nearest neighbours are listed, so longer bonds may be left out. In such a compound of Bi, HSE06's gap may be too wide as well as too narrow, and the levels' depths err with it. The edges' error also passes into the formation energies of charged states, and of those with a shallow or localised carrier.", "The remaining notes are on the crystal's structure and ground state.", "Without spin–orbit coupling, the gap in r²SCAN+rVV10 of a compound of Pb, Bi or Po can be far wider than the real one, as it is in PbTe and Bi₂Te₃.", "With spin–orbit coupling a gap in r²SCAN+rVV10 is usually too narrow, so it needn't be nearer the real one than the gap without."], "caution": "Some of these results are doubtful; see the notes after them.", "structure": {"cell": {"a": 7.55, "c": 20.871}, "sites": [["Bi", "6c", 0, 0, 0.1666], ["I", "18f", 0.0033, 0.3353, 0.9198]], "relaxed_in": "r²SCAN+rVV10", "starting_structure": "a measured one from the Crystallography Open Database"}, "values": {"host_band_gap_eV": 3.08, "stable_charges": [1, -1], "further_charges_may_be_stable": true, "transition_levels": [{"charges": "+1/-1", "above_valence_band_eV": 1.68, "below_conduction_band_eV": 1.4}], "formation_energy_with_fermi_level_at_valence_band_top_eV": {"+1": -0.53, "0": 1.26, "-1": 2.83}, "formation_energy_with_fermi_level_in_mid_gap_eV": 1.01, "growth_for_these_energies": {"chemical_potentials_from_elements_at_0_K_eV": {"I": -0.68}, "in_equilibrium_with": ["elemental Bi"]}, "capture_of_a_carrier": {"charge_before": -1, "captures": "hole", "zero_phonon_line_eV": 1.57, "relaxation_energy_eV": 0.58, "mean_phonon_energy_meV": 9, "huang_rhys_factor": 66.5, "classical_barrier_to_nonradiative_capture_eV": 0.42, "emission_peak_if_radiative_eV": 0.99, "emission_width_at_300_K_eV": 0.41}}, "ground_state": {"method": "r²SCAN+rVV10", "program": "our DFT code", "energy_above_hull_meV_per_atom": 0, "magnetic_order": "none"}, "notes_on_the_results": {"notes": ["Aligned by the mean electrostatic potential, HSE06's valence-band top lies 0.26 eV below r²SCAN+rVV10's, and its conduction-band bottom 0.11 eV above r²SCAN+rVV10's, whose gap is 2.71 eV with the supercell's settings. These values leave out spin–orbit coupling, which narrows the ground state's gap by 1.22 eV. Unless it is said below, a deep level stays put while those edges move, so its depth changes by that edge's shift.", "The level (+1/−1) takes more than one electron at once (negative U), and there the charge 0 lies 0.11 eV higher.", "At a charge of +1, its 2 nearest Bi (at first 3.09 Å away) move about 0.25 Å outwards. At a charge of −1, its 2 nearest Bi (at first 3.09 Å away) move about 0.35 Å inwards. At a charge of −2, with one unpaired electron and 76% of the atoms' spin on one Bi, one Bi atom nearby moves 1.0 Å towards the site, and then has 4 I at 3.08 to 3.67 Å and 1 Bi at 3.16 Å, while one other Bi atom moves 0.6 Å.", "By these energies the crystal can't form from I₂ at 1000 K and 1 bar (−1.06 eV for I), so the growth that needs the least of that gas is taken, whether or not it is the best.", "At a charge of −1 the defect can capture a hole from the valence-band top, which frees 1.57 eV. The atoms then move, by 8.3 amu^½ Å in mass-weighted distance, and give 0.58 eV to phonons, so the emission peaks at 0.99 eV. Of that relaxation, 0.12 eV is the correction for the cell's size, mostly for the ions' polarisation beyond it. The motion and its forces are only those within the cell. By the forces that set off that motion, the phonons' mean energy is 9 meV, and so the Huang–Rhys factor is 66. That makes the band 0.17 eV wide at half its height in the cold, and 0.41 eV at 300 K. The two states' parabolas cross 0.42 eV up, which is the classical barrier to capture without light. Any error in HSE06's gap passes into these energies. This capture is at the level (0/−1), 1.57 eV above the valence-band top and 1.51 eV below the conduction-band bottom. That isn't among the levels above, since the state at a charge of 0 misses being stable by 0.11 eV where it comes nearest. In that state, with one unpaired electron and 90% of the atoms' spin on two Bi and two I, its 2 nearest Bi (at first 3.09 Å away) move about 0.15 Å inwards. Stiff modes rule the phonons' mean energy, so the Huang–Rhys factor is a lower bound. The hole is taken from its band's edge, though by this method it first traps itself in this crystal, by 0.25 eV, which would lower the zero-phonon line by as much. In our tests in GaN, this method's emission peaks were 0.15 to 0.9 eV too low.", "At a charge of −2 the defect has more electrons than its kind usually holds. The extra electrons may be trapped on the host's atoms beside it, and no run shows whether they would be lower if trapped far away.", "A charge more negative than −1 would be unusual for this defect, and isn't counted. Whether a charge more negative than −1 is stable isn't known, since that turns on an energy that this method can't give.", "These numbers aren't settled, and are only for information. With the Fermi level at the valence-band top, the formation energy came out at 5.68 eV at a charge of −2 and 8.83 eV at −3. Counted from the valence-band top, the runs put the level (−1/−2) at 2.85 eV.", "With the Fermi level less than 0.53 eV above the valence-band top, or less than 0.25 eV below the conduction-band bottom, its energy is below zero, so it would form until it had pushed the Fermi level back."]}, "run_times": {"this_property": ["Our DFT code, r²SCAN single point, 2 runs (8 atoms): 5 s (3×3×3 k-mesh) and 10 s (5×5×5 k-mesh) on 4 vCPUs (AMD EPYC).", "Our DFT code, r²SCAN single point with band energies, 3 runs (8 atoms, 3×3×3 k-mesh): from 9 s (bands at 25 k-points) to 12 s (bands at 52 k-points) on 4 vCPUs (AMD EPYC), summing to 32 s.", "Our DFT code, HSE06 single point with band energies (8 atoms, 3×3×3 k-mesh, bands at 4 k-points): 55 s on 16 vCPUs (AMD EPYC).", "Our DFT code, r²SCAN single point with band energies (8 atoms, 4×4×4 k-mesh, bands at 4 k-points): 13 s on 4 vCPUs (AMD EPYC).", "Our DFT code, r²SCAN DFPT Γ-point phonons, permittivity and Born charges with their ground state (8 atoms, 4×4×4 k-mesh, further k-points of its own for the field's response): 80 s on 4 vCPUs (AMD EPYC 9R45).", "pydefect, finite-size charge corrections, 16 runs: 2 to 3 s each on 4 vCPUs, summing to 39 s.", "Its runs, timed or not, include those on the perfect crystal, and any on an element, but not those behind its hull of competing phases."]}}